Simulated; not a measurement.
{"material": "amorphous Sb₃₇Ge₃₁Te₂₇Se₅", "nominal_atomic_percent": {"Ge": 31.0, "Sb": 37.0, "Se": 5.0, "Te": 27.0}, "how_its_cells_were_made": "A learned potential (a NEP) cooled 6 melts of about 100 atoms (starting temperature 1200 K) at 0.7 K/ps, under 0.3 GPa, and another, PET-MAD, annealed them. VASP, in r²SCAN+rVV10 without spin, then relaxed each glass's atoms and volume at 0 K. The melts were cooled under a load, which was chosen to bring six trial glasses near their measured densities. So fast a quench leaves more disorder than a real glass has, and the composition may really crystallise or unmix.", "cells": 6, "density": {"method": "The volume that VASP's r²SCAN+rVV10 gave after the learned potential's quench.", "known_error": "It was about 4% under the measured density in 32 chalcogenide glasses and films.", "g_per_cm3": 5.71}, "thermal_conductivity": {"method": "Calculated by the harmonic theory of Allen and Feldman, in r²SCAN+rVV10 without spin, by our plane-wave PAW DFT code. That relaxed each cell's atoms again at its volume, to 0.003 eV/Å, and found its force constants by perturbation theory, at 300 eV and Γ. They were interpolated to 4×4×4 wavevectors. The long-ranged forces of the Born charges are left out in every cell, where the filled and empty levels at that k-point, which may be a defect's, lie within 0.5 eV, and the levels there are smeared by 0.05 eV. A mode's diffusivity sums its couplings to the others by the heat flux, and we gave that sum's delta function a Gaussian's standard deviation of 0.31 to 0.35 meV, which is four spacings of the lower half of the modes. The modes have Bose–Einstein statistics, and the structure is frozen at every temperature. Anharmonicity, the long free paths of sound waves, any electrons' heat and a film's interfaces are left out.", "known_error": "It usually reads low, and it failed its check on changes. For about 35 chalcogenide glasses and films at room temperature, it gave a median of about 0.75 of the measured value, and 0.6 to 1.15 for eight in ten. Most bulk selenides read about 0.7, as did Ge₂Sb₂Te₅, the best-measured film, while one laboratory's films and two Te-rich glasses mostly read high. It followed the changes among bulk Ge–Ga–Se glasses, but among like tellurides it did worse than assuming none. Other temperatures are unchecked, and many such glasses soften or crystallise below 600 K.", "numerical_tests": "In tests on about ten chalcogenide cells, another k-point moved the value at 300 K by up to 4%, and the recommended 500 eV by about 1% at most. Leaving out the Born charges' forces lowered it by 2 to 6%. VASP's force constants, with our own sum, gave 7% more in one cell. Twice the atoms moved GeSe₂'s by −1 ± 3%.", "at_300_k_w_per_m_k": 0.16, "its_standard_error_over_the_cells": 0.005, "by_cell_at_300_k_w_per_m_k": {"1": 0.178, "2": 0.145, "3": 0.155, "4": 0.153, "5": 0.166, "6": 0.164}, "thermal_diffusivity_at_300_k_mm2_per_s": 0.123, "by_temperature_w_per_m_k": {"100 K": 0.149, "150 K": 0.156, "200 K": 0.158, "250 K": 0.159, "300 K": 0.16, "400 K": 0.161, "500 K": 0.161, "600 K": 0.161}}, "minimum_thermal_conductivity": {"method": "Cahill and Pohl's formula, for comparison, with the speeds of sound from Voigt's averages of VASP's r²SCAN+rVV10 elastic constants. For those a learned potential proposed how the ions follow a strain.", "known_error": "It reads high. For about 35 chalcogenides, the value at 300 K was a median 1.3 times the measured one, and 1.1 to 2.1 for eight in ten. Such cells' Young's moduli average about 14% under the measured ones, so the speeds are probably a little low.", "longitudinal_and_transverse_speeds_km_per_s": [2.65, 1.47], "at_300_k_w_per_m_k": 0.31, "at_high_temperature_w_per_m_k": 0.32}, "thermodynamics": {"method": "Our harmonic sums over the same r²SCAN+rVV10 modes of our DFT code, at constant volume.", "known_error": "They weren't checked against measurements. They leave out anharmonicity, expansion, the glass transition and the configurational entropy.", "heat_capacity_j_per_g_k": {"100 K": 0.183, "150 K": 0.208, "200 K": 0.219, "250 K": 0.225, "300 K": 0.228, "400 K": 0.231, "500 K": 0.233, "600 K": 0.233}, "vibrational_entropy_at_300_k_j_per_k_and_mole_of_atoms": 45.3, "zero_point_energy_mev_per_atom": 21.4}, "vibrations": {"method": "Our sums over the same harmonic r²SCAN+rVV10 modes and Allen–Feldman diffusivities of our DFT code, with the cells pooled. A participation ratio is 1 where all atoms share a mode's energy equally.", "known_error": "They weren't checked against measurements. In four cells of various glasses, VASP's wavenumbers agreed within about 5 cm⁻¹ (root mean square). So small a cell describes the lowest band poorly, and overstates a localised mode's participation ratio.", "columns": ["per cent of the modes", "their mean diffusivity in mm²/s", "per cent of the conductivity at 300 K", "their mean participation ratio at Γ"], "by_wavenumber_per_cm": {"0 to 20": [2.1, 0.572, 9.9, 0.3], "20 to 40": [9.5, 0.308, 24.6, 0.44], "40 to 60": [14.6, 0.223, 27.2, 0.49], "60 to 80": [14.6, 0.162, 19.7, 0.48], "80 to 100": [9.1, 0.095, 7.2, 0.35], "100 to 120": [5.7, 0.057, 2.7, 0.21], "120 to 140": [7.4, 0.046, 2.8, 0.21], "140 to 160": [10.2, 0.038, 3.1, 0.21], "160 to 180": [7.1, 0.024, 1.4, 0.15], "180 to 200": [5.8, 0.012, 0.6, 0.08], "200 to 220": [6.3, 0.012, 0.6, 0.08], "220 to 240": [3.8, 0.008, 0.2, 0.06], "240 to 260": [2.6, 0.003, 0.1, 0.05], "260 to 280": [1.0, 0.002, 0.0, 0.04], "280 to 300": [0.2, 0.0, 0.0, 0.03]}}, "run_times": ["r²SCAN+rVV10 relaxation, perturbation theory and Allen–Feldman sums in our DFT code, 6 runs (97 to 103 atoms): 836 to 3,380 s each on 16 vCPUs (AMD EPYC)."]}